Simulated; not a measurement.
{"property": "adsorption energy", "adsorbate": "HCl", "adsorbate_name": "hydrogen chloride", "adsorbate_formula": "HCl", "surface": "bare Rh(111)", "series": ["Adsorption of the hydrides of Si, P, S and Cl on bare Rh(111), changing the element", "Adsorption of the hydrogen halides on bare Rh(111), changing the halogen", "Adsorption of chlorinating gases on bare Rh(111), changing the gas", "Adsorption of HCl on the close-packed faces of bare metals, changing the metal"], "definition": "The energy of the slab with one adsorbate, less those of the relaxed clean slab and the free adsorbate, so that a negative one means binding. It has no zero-point, thermal or spin–orbit term.", "method": "Plane-wave PAW DFT, with a dipole correction and Gaussian smearing of 0.2 eV, extrapolated to none. r²SCAN+rVV10 relaxed the slabs at a cutoff of 570 eV with a shifted 2×2 mesh, and their energies are single points with a Γ-centred 3×3 mesh. rev-vdW-DF2, vdW-DF2 and RPBE each relaxed the lowest structure and its references again, with no search of its own (so a looser form may be lower in it) and with the slab scaled to its own lattice, at 510 eV (570 for vdW-DF2). The free adsorbate is in a box, at Γ with 0.01 eV of smearing. The DFT code's cutoffs are the middle of a smooth edge, and its single points have its search for lower electronic states. The slab's runs have no spin, though r²SCAN+rVV10 would lower the clean one's free energy at this smearing by 0.10 eV by making it magnetic, which is probably an artefact.", "slab": "The slab was cut from the bulk crystal, with 4 atomic layers. The lowest 2 are held at the bulk's places. Its cell has 64 Rh, and one adsorbate on one side, which is 1.01 per nm².", "search": "The learned potential PET-MAD with D3 and another learned potential proposed poses from 208 starts and 24 further moves. DFT took a few steps in 16 trials, and went on to relax 9. The search was for the whole molecule, and didn't look for its reactions, whose products may lie much lower. Starts were put in contact, so a barrier may lie between the gas and a structure here.", "known_errors": "Against 16 measured energies of NH₃ and small organic molecules on Cu, Ag, Au and Pt, r²SCAN+rVV10 failed our check. It missed them by 0.22 eV on average (31% of their mean), always binding too strongly, and changes between like cases by 0.22 eV (42%). The other methods' errors in the energies were 11% in rev-vdW-DF2, 34% in vdW-DF2 and 55% in RPBE (4 cases). None of those adsorbates had Cl. Against the RPA on its own structures, on Cu, Ru, Mo and TiN, r²SCAN+rVV10 bound molecules more strongly by 0.42 eV on average (44%, in 38 cases), and atoms and radicals by 0.45 eV (12%, in 17). rev-vdW-DF2 did so by 21% and 13%. In 70 random cases, two searches that were at least as thorough as this one differed by over 0.05 eV in five (by up to 1.2 eV, or about 50%), and in a sixth only one of them found a minimum with the molecule whole. So a lower structure is missed in a few per cent or more. In 25 cases, 1.3 to 2 times the area moved the energy by 0.02 eV on average (1%), and 0.19 at most. On ten metallic faces two more held layers moved CO's and O's energies by 0.06 eV on average (2%), and by 0.13 at most.", "adsorption_energy_eV": {"r²SCAN+rVV10": -0.44, "rev-vdW-DF2": -0.33, "vdW-DF2": -0.2, "RPBE": -0.03}, "agreement": "The 4 functionals agree on the sign. They span 0.41 eV, or 93% of r²SCAN+rVV10's value.", "lower_product_from_another_start": {"about": "So in r²SCAN+rVV10 the whole adsorbate is at best metastable. The barrier to this wasn't calculated and may be high, and other products may lie lower.", "binding": "It is split into Cl (bonded to the surface's Rh) and H (bonded to the surface's Rh). Within the adsorbate 1 Cl–H bond opened.", "energy_from_the_same_zero_eV": {"r²SCAN+rVV10": -2.08, "rev-vdW-DF2": -1.83, "vdW-DF2": -1.25, "RPBE": -1.19}}, "in_r²SCAN+rVV10": {"geometry": {"about": "A bond here is a distance within 0.4 Å of the sum of two covalent radii, or 0.3 Å with H.", "binding": "Its Cl is bonded to 1 Rh of the surface.", "bonds_to_the_surface": {"adsorbate Cl to surface Rh": {"ang": [2.52], "bond_index_ICOBI": [0.2]}}, "height_of_its_lowest_Cl_over_the_outermost_Rh_ang": 2.59, "its_most_changed_bonds_free_and_adsorbed_ang": {"Cl–H": [[1.278, 1.295]]}, "largest_move_in_the_slab_but_for_H_ang": {"Rh": 0.08}, "shortest_distance_to_its_periodic_images_ang": 9.59}, "parts_of_the_energy_eV": {"straining_the_slab": 0.04, "straining_the_adsorbate": 0.0, "joining_the_two_in_those_shapes": -0.48}, "rVV10's_term_within_the_whole_eV": -0.19, "bader_charges_e": {"net_on_the_adsorbate's_atoms": 0.06, "at_its_closest_bonds_before_and_after": {"adsorbate Cl": [-0.29, -0.26], "surface Rh": [-0.06, 0.03]}}, "dipole_of_the_free_adsorbate_debye": 1.12, "work_function_clean_and_covered_eV": [5.23, 4.77], "d_band_centre_of_the_clean_site_from_the_fermi_level_eV": {"Rh": -1.91}, "vibrations": {"about": "Harmonic and unscaled. The slab is fixed but for atoms bonded to the adsorbate (unless 6.5 or more times as heavy as their partner), so some modes are partly the slab's. The zero-point change is with all of it fixed. The adsorbed list has only modes with over 12% of their kinetic energy on the adsorbate. Modes against the surface are rough, and those under 100 cm⁻¹ aren't listed.", "free_per_cm": [2974], "adsorbed_per_cm": [2764, 329, 153, 115], "change_of_zero_point_energy_on_adsorption_eV": 0.02}, "structure": {"about": "In Å, from the slab's nearest atom, with z along the outward normal.", "cell_ang": [[10.714, 0.0, 0.0], [-5.357, 9.279, 0.0], [0.0, 0.0, 23.0]], "adsorbate": ["Cl 0.05 0.05 2.52", "H 1.20 0.66 2.57"], "nearest_atoms_of_the_slab": ["Rh 0.00 0.00 0.00", "Rh 2.70 0.00 -0.08", "Rh 1.35 2.34 -0.08", "Rh -1.34 2.34 -0.08", "Rh 1.35 -2.33 -0.08", "Rh -2.70 0.00 -0.08", "Rh -1.35 -2.33 -0.08", "Rh 4.02 2.32 -0.08", "Rh 1.34 0.77 -2.22", "Rh 4.02 -2.32 -0.08"]}}, "as_the_other_functionals_relaxed_it": {"rev-vdW-DF2": {"lattice_longer_by_percent": 0.6, "bond_from_its_Cl_to_Rh_ang": 2.55}, "vdW-DF2": {"lattice_longer_by_percent": 4.3, "binding": "Its Cl is near enough to the surface's Rh for a long or partial bond.", "distance_from_its_Cl_to_Rh_ang": 3.1}, "RPBE": {"lattice_longer_by_percent": 1.7, "binding": "No atom of it is within bonding distance of the surface, and it has no ordinary hydrogen bond.", "distance_from_its_H_to_Rh_ang": 3.24}}, "orbital_levels_from_the_vacuum_eV": {"about": "An empty level within 1.2 eV of the vacuum is left out.", "r²SCAN+rVV10": {"free_adsorbate": {"highest_filled": -8.34}}}, "runs_below": "They are those on the slab with its adsorbate, and any that ran out of memory. The references' had like inputs, and are left out with their warnings. The first steps were stopped after six on purpose, which the DFT code can call a failure.", "run_times": ["relaxations with a learned potential, and not DFT (66 atoms): 14 s on one shared H100.", "search for poses with the learned potential PET-MAD-S 1.6.0 and D3 (66 atoms): 497 s on 16 vCPUs (AMD EPYC).", "r²SCAN+rVV10 first steps from several poses in the DFT code, 5 runs (66 atoms): 302 to 850 s each on 8 vCPUs (AMD EPYC).", "r²SCAN+rVV10 relaxation, 7 runs (66 atoms): 99 to 636 s each on 8 vCPUs (AMD EPYC, Intel Xeon).", "r²SCAN+rVV10 forces at displaced structures, for vibrations, in the DFT code (66 atoms): 1,469 s on 8 vCPUs (AMD EPYC).", "r²SCAN+rVV10 single point, 3 runs (66 atoms): 374 to 777 s each on 8 vCPUs (AMD EPYC).", "rev-vdW-DF2 relaxation, 2 runs (66 atoms): 91 to 97 s each on 8 vCPUs (AMD EPYC).", "rev-vdW-DF2 single point, 2 runs (66 atoms): 94 to 113 s each on 8 vCPUs (AMD EPYC).", "vdW-DF2 relaxation, 2 runs (66 atoms): 128 to 274 s each on 8 vCPUs (AMD EPYC).", "vdW-DF2 single point, 2 runs (66 atoms): 94 to 96 s each on 8 vCPUs (AMD EPYC).", "RPBE relaxation, 2 runs (66 atoms): 74 to 270 s each on 8 vCPUs (AMD EPYC).", "RPBE single point, 2 runs (66 atoms): 88 to 95 s each on 8 vCPUs (AMD EPYC)."]}